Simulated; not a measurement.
{"formula": "K5Hf2F13", "space_group": "C2/m", "property": "refractive index and optical absorption", "method": {"name": "r²SCAN by independent particles, moved to HSE06's gap, without excitons, local fields, phonons or spin–orbit coupling", "program": "dft", "known_error": "In our tests on 54 crystals with direct gaps over 1.2 eV, it missed the refractive index measured below the gap by 3% on average, while Abbe numbers were about a quarter too high, and absorption near the edge was often only half the measured."}, "notes": ["The onsets rest on HSE06's gap, which is too narrow in such halides, and leave out excitons, which lower a real edge and so take back part of that error. In our tests on five, that gap lay from 1.5 eV under the measured edge of absorption to 0.3 above it.", "The remaining notes are on the crystal's structure and ground state.", "The gap of a halide in r²SCAN is typically 25 to 35% too narrow, by our tests."], "structure": {"cell": {"a": 12.491, "b": 6.077, "c": 8.946, "beta": 97.6}, "sites": [["K", "2a", 0, 0, 0], ["K", "4i", 0.1553, 0, 0.4281], ["K", "4i", 0.2786, 0, 0.8421], ["Hf", "4i", 0.4268, 0, 0.2644], ["F", "2d", 0, 0.5, 0.5], ["F", "8j", 0.0505, 0.2834, 0.2532], ["F", "8j", 0.1322, 0.2968, 0.9106], ["F", "8j", 0.1713, 0.285, 0.6409]], "relaxed_in": "r²SCAN", "starting_structure": "a guess, made by putting other elements into another crystal's structure, and relaxing or resizing it with learned potentials"}, "values": {"refractive_index_at_long_wavelengths": 1.43, "electronic_permittivity": 2.04, "refractive_index_at_589_nm": 1.44, "refractive_index_at_589_nm_by_polarisation": {"nearly perpendicular to the ab plane": 1.43, "at 7° from a": 1.43, "along b": 1.44}, "birefringence_at_long_wavelengths": 0.011, "birefringence_at_589_nm": 0.011, "abbe_number": 98, "onset_of_direct_absorption_at_1_per_μm_eV": 9.21, "onset_above_band_gap_eV": 0.45, "onset_of_direct_absorption_at_10_per_μm_eV": 9.76, "direct_absorption_at_589_nm_per_μm": 0, "efficiency_of_an_ideal_solar_cell_0.5_μm_thick_by_direct_absorption_percent": 0.0}, "ground_state": {"method": "r²SCAN", "program": "dft", "energy_above_hull_meV_per_atom": 1, "magnetic_order": "none"}, "notes_on_the_results": {"notes": ["Every transition is moved up by 1.39 eV, which makes the least direct gap 8.79 eV, as in HSE06. The band gap in HSE06 is 8.77 eV, and without phonons nothing is absorbed between the two.", "The transition across r²SCAN's least direct gap, at Γ, is weak: its Kane energy 2|p|²/m is 0.03 eV, as a mean over polarisations. That is summed over the 2 transitions within about 0.03 eV of the lowest. The first transition at that point whose mean Kane energy is 1 eV or more lies 0.37 eV higher.", "Direct absorption that is under 1 per μm, but can still matter in a thick piece, begins at the least direct gap of 8.79 eV.", "Some polarisation reaches 1 per μm at 9.18 eV, and at 9.50 eV all of them do, a spread of 0.32 eV. The first polarisation lies at 25° from c and the last at 9° from a, 81° apart.", "Up to 16 eV, the mean ε₂, smoothed by 0.1 eV, has peaks of 2.2 at 10.6 eV, 2.0 at 12.7 eV and 2.1 at 14.2 eV."]}, "run_times": {"this_property": ["HSE06 single point with band energies (20 atoms, 18 k-points, bands at 4 k-points): 20 s on 16 vCPUs (Intel Xeon).", "r²SCAN single point with independent-particle optics (20 atoms, 64 k-points, 182 bands, k·p interpolation between the k-points): 2.2 min on 4 vCPUs (Intel Xeon).", "r²SCAN single point with independent-particle optics (20 atoms, 64 k-points, 1 k-point for the optics, 60 empty bands): 41 s on 4 vCPUs (Intel Xeon).", "Together these used 17 vCPU-minutes."]}}